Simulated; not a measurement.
{"formula": "Hf3SbS8", "space_group": "R-3m", "property": "orbital make-up of the electronic states", "method": {"name": "r²SCAN+rVV10, with Löwdin's projections of the states", "program": "our DFT code", "known_error": "In our tests on 61 crystals, our DFT code and VASP agreed within 0.05 eV on a centre and 1 point on a share nine times in ten, but another choice of orbitals often changes a share by 10 to 60% of itself, and typically moves a centre by 0.1 eV, or by 0.3 for an early metal's d and 0.7 for a metal's p."}, "notes": ["Our DFT code projects the states on free atoms' orbitals, made orthogonal by Löwdin's method, and our own script averages over energy, so counts and shares are approximate.", "A shell's centre is the mean energy of the middle 80% of its filled states, over all its element's atoms, and its marks are the means around their 10% and 90% points. Its count includes its share of the bonds, so a formally empty shell has one too.", "Energies are from the Fermi level, and states are counted down to −17 eV. A shell may have gaps between its marks, so its centre is a mean and needn't be a level. Weight in a distant band can pull a mark far out, and the centre too.", "Densities of states are of both spins, and are converged to about 5%, except beside narrow peaks and in dips. Those at the Fermi level are averaged over about 0.1 eV, so beside a steep edge they take in its tail.", "The rest of the states lies in shells that aren't named, such as most elements' outer s, or in no orbital, as between the atoms. Most metals' empty p shells aren't projected on, so their neighbours' counts and shares take in part of that weight.", "These states are calculated without spin–orbit coupling, which would split Hf 5d and Sb 5p."], "values": {"filled_shells": {"Hf 5d": {"electrons_per_atom": 2.6, "centre_eV": null, "lower_mark_eV": null, "upper_mark_eV": -1.9}, "Sb 5s": {"electrons_per_atom": 1.7, "centre_eV": -9.34, "lower_mark_eV": -14.5, "upper_mark_eV": -1.0}, "Sb 5p": {"electrons_per_atom": 2.3, "centre_eV": null, "lower_mark_eV": null, "upper_mark_eV": -3.4}, "S 3p": {"electrons_per_atom": 4.6, "centre_eV": -2.96, "lower_mark_eV": -5.0, "upper_mark_eV": -1.4}}, "states_at_the_fermi_level_per_eV_per_atom": 0.14, "mean_states_per_eV_per_atom_in_ranges_from_the_fermi_level": {"−1.5 to 0 eV": 0.3, "−0.3 to 0 eV": 0.11, "0 to 0.3 eV": 0.24, "0 to 1.5 eV": 0.12}, "shares_at_the_fermi_level_percent": {"S 3p": 48, "Hf 5d": 26, "Sb 5s": 22, "Sb 5p": 2, "the rest": 3}, "states_at_the_fermi_level_per_eV_per_atom_of_its_element": {"Hf 5d": 0.15, "Sb 5s": 0.38, "Sb 5p": 0.027, "S 3p": 0.1}}, "structure": {"cell": {"a": 7.351, "c": 17.873}, "sites": [["Hf", "9d", 0.5, 0, 0.5], ["Sb", "3b", 0, 0, 0.5], ["S", "6c", 0, 0, 0.2463], ["S", "18h", 0.1639, 0.8361, 0.0863]], "relaxed_in": "r²SCAN+rVV10", "starting_structure": "a calculated one from the Alexandria database"}, "ground_state": {"method": "r²SCAN+rVV10", "program": "our DFT code", "energy_above_hull_meV_per_atom": 49, "magnetic_order": "none"}, "notes_on_the_results": {"notes": ["Part of Hf 5d lies far down, among the s bands, which pull its lower mark down to −12.5 eV, and can pull its centre too, which comes out at −4.38 eV, so neither is given as a value.", "Part of Sb 5p lies far down, among the s bands, which pull its lower mark down to −13.2 eV, and can pull its centre too, which comes out at −6.49 eV, so neither is given as a value.", "Within 1.5 eV of the Fermi level the density of states, per eV and atom and averaged over about 0.1 eV, is highest (0.80) at the lower end of that range. Unaveraged, it is under 0.002, as in a gap or a very light band, from about +0.38 to +0.98 eV.", "The remaining notes are on the crystal's structure and ground state.", "The crystal's relaxation began in space group C2/m with 12 atoms in the primitive cell, and ended within 0.03 Å of the higher symmetry of space group R-3m.", "The ground state's Fermi level lies about 0.4 eV below a gap of about 0.6 eV, with 1 hole between them for every 12 atoms."]}, "run_times": {"this_property": ["Our DFT code, r²SCAN+rVV10 single point with density of states (12 atoms, 6×6×6 k-mesh, 11×11×11 k-mesh for the density of states): 89 s on 16 vCPUs (Intel Xeon)."]}}